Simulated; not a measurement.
{"formula": "LaPdSn3", "space_group": "Cmmm", "property": "optical response and colour of a metal", "method": {"name": "r²SCAN", "program": "dft", "known_error": "In our tests on 21 metals, its reflectance near 633 nm missed the measured one by 4 percentage points in the median, but by 19 to 28 in copper, TiN and AuAl₂, and in an earlier test by 38 in VN."}, "notes": ["The spectrum is that of independent particles, without local fields or spin–orbit coupling. The free electrons' damping isn't calculated, but taken as 0.1 eV. The transitions between bands are smeared by 0.1 eV, and their lifetimes, which would smooth peaks and dips, are left out.", "A reflectance is a flat surface's at normal incidence, and the colour is that of its mirror reflection in daylight. They and ε are means over polarisations. The film is free-standing and has that mean ε, and the sunlight is AM1.5G. The sphere is far smaller than the wavelength, and a value for a range is a mean over photon energy.", "r²SCAN misplaces the f levels of La, so the transitions from or to them are unreliable.", "The lowest plasmon is taken as the first energy at which ε₁ rises through zero with an ε₂ under 2, or under 5 if that zero is sharp. The strongest peak of energy loss can lie far higher. Over 8 eV ε₁ often grazes zero, so the plasmon can be many eV wide, and another zero could have counted. Its energy hasn't been tested against measurement."], "values": {"unscreened_plasma_energy_of_free_electrons_eV": 3.75, "least_unscreened_plasma_energy_over_polarisations_eV": 2.08, "polarisation_of_plasmon_and_onset": "along a", "lowest_plasmon_eV": 12.65, "interband_onset_eV": null, "reflectance_percent": {"450 nm": 51, "550 nm": 53, "633 nm": 56, "650 nm": 57}, "permittivity_at_633_nm": {"ε1": 0.9, "ε2": 21}, "interband_ε2": {"0.5 eV": 31, "0.75 eV": 28, "1 eV": 31, "1.25 eV": 29, "1.5 eV": 26, "2 eV": 20, "3 eV": 15, "5 eV": 7.8}, "colour_CIELAB": {"L*": 78, "a*": 2, "b*": 3, "C*": 3}, "sunlight_absorbed_by_an_opaque_piece_percent": 43, "daylight_through_a_10_nm_film_percent": 24, "width_of_hyperbolic_range_eV": 0.0, "absorption_of_a_small_sphere_in_water_um2_per_um3": {"400 to 700 nm": 15, "700 to 1350 nm": 4.5}, "mean_interband_ε2_from_800_to_2500_nm": 28}, "structure": {"cell": {"a": 4.602, "b": 24.74, "c": 4.563}, "sites": [["La", "4i", 0, 0.1677, 0], ["Pd", "4j", 0, 0.3875, 0.5], ["Sn", "4i", 0, 0.4426, 0], ["Sn", "4j", 0, 0.0577, 0.5], ["Sn", "4j", 0, 0.2829, 0.5]], "relaxed_in": "r²SCAN", "starting_structure": "a calculated one from the Open Quantum Materials Database"}, "ground_state": {"method": "r²SCAN", "program": "dft", "energy_above_hull_meV_per_atom": 0, "magnetic_order": "none"}, "notes_on_the_results": {"notes": ["The free electrons' plasma energy is 3.75 eV (4.5 along a, 2.1 along b and 4.2 along c). The plasmon is given for light polarised along a, where the crystal conducts best. That polarisation's ε₁ first rises through zero at 0.89 eV, but with an ε₂ of 38 that is too damped to count as a plasmon. The lowest zero that is sharp, or has little loss, is the plasmon at 12.65 eV.", "For light polarised along a, the ε₂ of the transitions between bands is already over 1 at 0.3 eV, the lowest energy that is looked at, so no onset is given. A clear window, in which it stays under 1 just above the plasmon, is looked for only where the plasmon lies under 5 eV.", "At 633 nm, by axis, ε is −1.4 + 20i along a, 11 + 26i along b and −6.6 + 17i along c. Depending on the polarisation, it reflects 55% along a, 54% along b and 60% along c, a contrast of 6 points.", "The absorption of a small sphere of it in water has no strong, clear peak between 0.5 and 5 eV, but rises to 66 μm² per μm³ by 5 eV. The sphere's plasmon needs ε₁ near −3.5 and a small ε₂.", "From 0.98 eV to 3.24 eV, ε₁ is negative for one polarisation and positive for another, and that is the widest of several such stretches. But to count as hyperbolic it has to be larger in size than ε₂ in both, and no such range is 0.05 eV wide. Within that stretch it comes nearest at 1.84 eV, where ε is −2.0 + 20i along a, 14 + 26i along b and −7.9 + 19i along c."]}, "run_times": {"this_property": ["r²SCAN single point with independent-particle optics (10 atoms, 240 k-points, 106 empty bands, k·p interpolation between the k-points): 22 min on 4 vCPUs (AMD EPYC)."]}}